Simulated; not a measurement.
{"what": "the Hf 4f XPS line, atom by atom", "series": ["the Hf 4f line in this stack, by the atom's bonds and depth, with typical atoms of the commonest and the most unlike bondings", "the core lines of HfO₂/SiO₂ on Si(001) and of stacks of the same bonding, by the channel's share of Ge"], "stack": "HfO₂/SiO₂ on Si₀.₇₅Ge₀.₂₅(001)", "model": "The clean cell has 289 atoms and is 10.9 × 10.9 Å in the plane. It repeats 16 Å of Si₀.₇₅Ge₀.₂₅, 6 Å of amorphous SiO₂, 10 Å of amorphous HfO₂ and 6 Å of amorphous SiO₂, with no vacuum. The cell is a periodic stack of 16 Å of Si₀.₇₅Ge₀.₂₅(001), at Si's r²SCAN lattice in the plane, and 10 Å of amorphous HfO₂, of about 9.5 g/cm³, with 6 Å of amorphous SiO₂ between them on each side. The alloy is ordered, and its outermost plane on each face is all Si. The channel's two faces have 24 Si–O and 4 Si–H bonds, and 2 Si–Si between their own atoms. The film has just enough oxygen to close every shell. The learned potentials NEP89 and PET-MAD melted the film and cooled it over about 160 ps, with restraints that kept the faces' chosen bonds, the layers and a small dipole, and kept it from crystallising. It was chosen from several such quenches for a clean gap and a weak field in the channel, in r²SCAN, as HfO₂/SiO₂ on Si(001), whose elements were then changed. r²SCAN made and undid 12 defects in it, to let it settle, and relaxed its atoms and its period. A real interface has many local structures, and this is only one model.", "method": "XPS binding energies by ΔSCF in VASP 6.6.1, with plane waves to 420 eV and PAW potentials, in the screened hybrid HSE06, the meta-GGA r²SCAN and the GGA PBEsol, each self-consistent. A binding energy is the total energy with one core electron taken from one atom, less the ground state's, with the atoms held. The valence electrons relax about the hole. The hole is spherical and has no spin, and the other core electrons are frozen, so there are no multiplets, spin–orbit splittings, satellites or widths. The structures were relaxed beforehand in our DFT code's HSE06. The runs have the one k-point (¼, ¼, ¼). The electron leaves the cell, and the hole's periodic images are removed by this study's own solution of Komsa and Pasquarello's model, with the layers' calculated optical permittivities. That leaves a lone hole at its nearest interface, with the thick layer on each side going on for ever, and with any layer of under 8.5 Å between them as it is. No layer has free carriers. The PAW files are Ge_d_GW, H, Hf_sv_GW, O and Si_GW. VASP's warning from BRMIX comes once, as a charged cell's run starts from neutral atoms' densities, and is harmless there. Where mixing didn't settle, a run went on by direct minimisation, and any error from FEXCP is that first try's.", "known_errors": "Against measurements, this study's HSE06 values (r²SCAN's at metals) were off on average by 0.32 eV (28.4%) in 55 shifts of atoms at interfaces or defects (with the right sign in 50 of the 51 of 0.3 eV or more), 0.33 eV (12.1%) in 16 shifts between layers (with the right sign in 16 of the 16 of 0.3 eV or more) and 0.42 eV (42% of a typical shift of 1 eV) in 38 lines counted from another element's or from a metal's Fermi level. Our marks are 25% with nine right signs in ten for each of the first two groups, and 0.5 eV for the third. By those, the first misses. Without GeO₂'s values, whose miss led us to change Ge's PAW file, the first group was 0.29 eV (26.6%) off, and the first misses. 49 more measured values have no calculated one. A measured peak's assignment to a bonding is itself often inferred, and some were measured on another shell, as Ga's and Ge's 3d. As a test of the frozen core, HSE06's shifts between gas molecules were set against all-electron ΔSCF in PySCF: Hf 4f was, on average over 3 shifts, 0.29 eV (21%) too large. In r²SCAN, a cell of twice the area moved six shifts in three clean stacks by up to 0.04 eV (4% of a shift of 1 eV), and a 4 × 4 mesh of k-points by up to 0.01. A shift between two layers includes this model's interface dipole. Its error can only be judged from the band offsets, which have the functional's own error too. In our DFT code's HSE06 its barrier for holes from amorphous HfO₂ into amorphous SiO₂, as a mean over its interfaces, is 0.54 eV (53%) under the median of 2 laboratories' measurements.", "notes": ["A hole and its periodic images can pull an empty level under the filled ones, and the lowest state then has electrons in that level, which sudden photoemission need not put there. Where that happened or was likely, or the run didn't settle, the value is instead that of the state which direct minimisation reaches from the ground state's orbitals, with no empty bands, of which VASP warns. That is so in HSE06, r²SCAN and PBEsol for Hf283, Hf176, Hf136, Hf260, Hf208, Hf204 and Hf266, and in HSE06 and r²SCAN for Hf140.", "No value is given where a run didn't converge or gave no result. That is so in PBEsol for Hf140."], "conventions": "A shift is positive where the binding energy is higher, and counts from a layer's mean line in the clean stack: Hf 4f from that of the amorphous HfO₂. A mean line is that of the layer's regular inner atoms, with their mean initial state and the mean screening of up to three of them. A shift's initial-state part is that of the core's Kohn–Sham level in the ground state, and its final-state part is the rest, which comes from how the hole is screened. Each binding energy is calculated as a difference from the same line in a gas. A shift uses no measured value. The valence edge of Si₀.₇₅Ge₀.₂₅ is its bulk's, at the layer's middle in the clean stack, in each functional's own bands, and a crystal's includes spin–orbit coupling. Its distance from this cell's last filled level is our DFT code's, with r²SCAN's for PBEsol. A measurement from the Fermi level is higher by that level's height over the edge. An IAO charge is an atom's charge in our DFT code's intrinsic atomic orbitals, in HSE06, without the hole. Atoms keep their numbers in the clean stack. A depth counts from the plane that divides two layers, which an interface's own atoms can lie on either side of. Interface 1 is the upper (001) face of Si₀.₇₅Ge₀.₂₅ under SiO₂. Interface 2 is the first interface of SiO₂ with HfO₂. Interface 3 is the second interface of SiO₂ with HfO₂. Interface 4 is the lower (001) face of Si₀.₇₅Ge₀.₂₅ under SiO₂.", "mean_lines": [{"line": "Hf 4f", "layer": "amorphous HfO₂", "inner_atoms": 13, "of_which_a_hole_counts_in_the_mean": 3, "shift_eV": "the zero", "Hf 4f binding energy from the valence edge of Si₀.₇₅Ge₀.₂₅, less that of gaseous HfF₄ from the vacuum, eV": {"HSE06": -8.04, "r²SCAN": -7.76, "PBEsol": -7.68}, "standard_deviation_of_their_initial_state_shifts_in_PBEsol_eV": 0.19, "slope_of_the_layer's_initial_state_shifts_along_z_in_PBEsol_eV_per_nm": 0.02, "part of the line that is screening by the other layers, in the continuum model, eV": 0.01}], "atoms_with_a_hole": [{"atom": "Hf140", "place": "0.7 Å into the amorphous SiO₂ from interface 2", "bonds_angstrom": {"O201": 1.958, "O252": 2.011, "O173": 2.016, "O286": 2.029, "O139": 2.181}, "iao_charge": 1.69, "Hf 4f shift, eV": {"HSE06": 0.69, "r²SCAN": 0.66}}, {"atom": "Hf260", "place": "0.2 Å into the amorphous SiO₂ from interface 2", "bonds_angstrom": {"O221": 1.916, "O190": 2.031, "O259": 2.077, "O183": 2.078, "O249": 2.162, "O158": 2.321}, "iao_charge": 1.62, "Hf 4f shift, eV": {"HSE06": 0.06, "r²SCAN": 0.06, "PBEsol": 0.07}, "parts_of_PBEsol's_shift_eV": {"initial_state": -0.2, "final_state": 0.27}}, {"atom": "Hf208", "place": "2.1 Å into the amorphous HfO₂ from interface 2", "bonds_angstrom": {"O128": 2.08, "O286": 2.116, "O277": 2.141, "O125": 2.159, "O256": 2.171, "O200": 2.266, "O273": 2.351, "O173": 2.46}, "iao_charge": 1.53, "Hf 4f shift, eV": {"HSE06": 0.35, "r²SCAN": 0.35, "PBEsol": 0.33}, "parts_of_PBEsol's_shift_eV": {"initial_state": 0.33, "final_state": 0.0}}, {"atom": "Hf176", "place": "4.0 Å into the amorphous HfO₂ from interface 2", "bonds_angstrom": {"O234": 2.067, "O124": 2.109, "O238": 2.113, "O128": 2.13, "O284": 2.142, "O212": 2.181, "O200": 2.301}, "iao_charge": 1.55, "Hf 4f shift, eV": {"HSE06": 0.06, "r²SCAN": 0.07, "PBEsol": 0.06}, "parts_of_PBEsol's_shift_eV": {"initial_state": 0.07, "final_state": -0.01}}, {"atom": "Hf283", "place": "4.9 Å into the amorphous HfO₂ from interface 2", "bonds_angstrom": {"O149": 1.965, "O128": 2.033, "O273": 2.106, "O227": 2.117, "O279": 2.173, "O212": 2.202}, "iao_charge": 1.56, "Hf 4f shift, eV": {"HSE06": 0.07, "r²SCAN": 0.05, "PBEsol": 0.05}, "parts_of_PBEsol's_shift_eV": {"initial_state": 0.06, "final_state": -0.01}}, {"atom": "Hf136", "place": "3.7 Å into the amorphous HfO₂ from interface 3", "bonds_angstrom": {"O226": 1.978, "O167": 2.039, "O124": 2.073, "O288": 2.091, "O238": 2.095, "O165": 2.353}, "iao_charge": 1.57, "Hf 4f shift, eV": {"HSE06": -0.23, "r²SCAN": -0.23, "PBEsol": -0.22}, "parts_of_PBEsol's_shift_eV": {"initial_state": -0.24, "final_state": 0.02}}, {"atom": "Hf204", "place": "2.8 Å into the amorphous HfO₂ from interface 3", "bonds_angstrom": {"O240": 1.891, "O219": 2.03, "O193": 2.032, "O288": 2.087, "O137": 2.195}, "iao_charge": 1.59, "Hf 4f shift, eV": {"HSE06": -0.06, "r²SCAN": -0.07, "PBEsol": -0.05}, "parts_of_PBEsol's_shift_eV": {"initial_state": -0.17, "final_state": 0.12}}, {"atom": "Hf266", "place": "0.8 Å into the amorphous SiO₂ from interface 3", "bonds_angstrom": {"O184": 1.947, "O155": 1.991, "O187": 2.084, "O145": 2.111, "O219": 2.162, "O192": 2.487}, "iao_charge": 1.65, "Hf 4f shift, eV": {"HSE06": 0.48, "r²SCAN": 0.47, "PBEsol": 0.46}, "parts_of_PBEsol's_shift_eV": {"initial_state": 0.23, "final_state": 0.23}}], "agreement_of_the_functionals_on_those_shifts": {"margin": 0.1, "all methods": {"on_each_atom's_sign": {"agree": 4, "disagree": 0, "too_close_to_tell": 4}, "on_each_pair's_order": {"agree": 24, "disagree": 0, "too_close_to_tell": 4}}, "r²SCAN against HSE06": {"on_each_atom's_sign": {"agree": 4, "disagree": 0, "too_close_to_tell": 4}, "on_each_pair's_order": {"agree": 25, "disagree": 0, "too_close_to_tell": 3}, "mean_difference": -0.0075, "mean_absolute_difference_as_percent_of_the_mean_size": 4.0, "mean_absolute_difference_in_changes_between_atoms_as_percent_of_their_mean_size": 4.2}, "PBEsol against HSE06": {"on_each_atom's_sign": {"agree": 3, "disagree": 0, "too_close_to_tell": 4}, "on_each_pair's_order": {"agree": 17, "disagree": 0, "too_close_to_tell": 4}, "mean_difference": -0.00429, "mean_absolute_difference_as_percent_of_the_mean_size": 6.9, "mean_absolute_difference_in_changes_between_atoms_as_percent_of_their_mean_size": 6.1}}, "PBEsol's initial-state shifts of all the Hf atoms, with no hole": [{"layer": "amorphous HfO₂", "bonded_to": "five O", "atoms": 2, "mean_eV": 0.11, "range_eV": [-0.17, 0.39]}, {"layer": "amorphous HfO₂", "bonded_to": "six O", "atoms": 18, "mean_eV": -0.04, "range_eV": [-0.41, 0.23]}, {"layer": "amorphous HfO₂", "bonded_to": "seven O", "atoms": 12, "mean_eV": -0.02, "range_eV": [-0.32, 0.38]}, {"layer": "amorphous HfO₂", "bonded_to": "eight O", "atoms": 1, "mean_eV": 0.33}], "median minutes for one hole on 32 CPUs, with each functional starting from the last one's orbitals": {"PBEsol": 4.3, "r²SCAN": 10.1, "HSE06": 345.0}, "run_times": ["single points of the ground state in VASP, in PBEsol, then r²SCAN, then HSE06 (289 atoms): 5,301 s on 32 vCPUs (AMD EPYC).", "single points with a core hole and no empty bands in VASP, from PBEsol's ground state, in PBEsol, then r²SCAN, then HSE06, 9 runs (289 atoms): 16,416 to 29,683 s each on 32 vCPUs (AMD EPYC, Intel Xeon).", "single points with a core hole and no empty bands in VASP, from PBEsol's ground state, in PBEsol, then r²SCAN, 2 runs (289 atoms): 1,986 to 2,358 s each on 32 vCPUs (AMD EPYC, Intel Xeon)."]}